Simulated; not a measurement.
{"formula": "Li2MnGeO4", "space_group": "Pmn2_1", "property": "electric field gradients and quadrupole couplings", "method": {"name": "r²SCAN+U (U = 1.7 eV on Mn)", "program": "dft", "known_error": "In our tests on 74 crystals, none a known magnet or with a U, 83 quadrupole couplings lay typically 10% from the measured ones, but small ones can be far off, and in four salts with nearly degenerate d orbitals Fe's Mössbauer splittings were mostly 1.6 to 3 times too large."}, "notes": ["The gradients are for atoms at rest. Vzz is the tensor's principal value of largest size. A coupling is the size of eQVzz/h, for the isotope's tabulated quadrupole moment Q (Stone, IAEA, INDC(NDS)-0833, 2021). A site's number counts its element's sites in the structure's order.", "The gradients are those of the magnetic state, whose order, uneven filling of the orbitals or slight distortion can give a site a gradient or an asymmetry that the structure's symmetry forbids. Where it makes a site's atoms differ, the largest is given. An NQR line leaves out the hyperfine field of that order, which would split it.", "The remaining notes are on the crystal's structure and ground state.", "In our tests on oxides of divalent Mn or Ni, the gap in r²SCAN with a U was mostly too narrow, by up to 1.8 eV.", "r²SCAN+U can choose the wrong magnetic order, or give one to a crystal that really has none."], "structure": {"cell": {"a": 6.464, "b": 5.446, "c": 5.057}, "sites": [["Li", "4b", 0.2497, 0.1691, 0], ["Mn", "2a", 0, 0.3235, 0.4977], ["Ge", "2a", 0, 0.6779, 0.0062], ["O", "2a", 0, 0.3666, 0.9061], ["O", "2a", 0, 0.6819, 0.3548], ["O", "4b", 0.2224, 0.8281, 0.8874]], "relaxed_in": "r²SCAN+U (U = 1.7 eV on Mn)", "starting_structure": "a calculated one from the Materials Project"}, "values": {"sites": {"Li": {"Vzz_1e21_V_per_m2": -0.022, "asymmetry": 0.54, "isotope": "7Li", "quadrupole_coupling_size_MHz": 0.022, "highest_NQR_line_MHz": 0.011}, "Mn": {"Vzz_1e21_V_per_m2": -3.25, "asymmetry": 0.44, "Vzz_axis": "along a", "isotope": "55Mn", "quadrupole_coupling_size_MHz": 25.9, "highest_NQR_line_MHz": 7.5}, "Ge": {"Vzz_1e21_V_per_m2": 0.73, "asymmetry": 0.79, "isotope": "73Ge", "quadrupole_coupling_size_MHz": 3.44, "highest_NQR_line_MHz": 0.544}, "O1": {"Vzz_1e21_V_per_m2": 8.02, "asymmetry": 0.44, "isotope": "17O", "quadrupole_coupling_size_MHz": 4.97, "highest_NQR_line_MHz": 1.44}, "O2": {"Vzz_1e21_V_per_m2": 8.22, "asymmetry": 0.36, "isotope": "17O", "quadrupole_coupling_size_MHz": 5.09, "highest_NQR_line_MHz": 1.49}, "O3": {"Vzz_1e21_V_per_m2": 8.55, "asymmetry": 0.33, "isotope": "17O", "quadrupole_coupling_size_MHz": 5.29, "highest_NQR_line_MHz": 1.56}}}, "ground_state": {"method": "r²SCAN+U", "program": "dft", "energy_above_hull_meV_per_atom": 0, "magnetic_order": "antiferromagnetic"}, "notes_on_the_results": {"notes": ["By Löwdin's projections, Mn's d orbitals hold 5.24 electrons, and dxy + dx²−y² − (dxz + dyz)/2 − dz² is −0.02, with z along the axis of Vzz. These counts move charge from anions to cations, so they compare only between sites with like neighbours, and to about 0.03 electron. A positive imbalance makes Vzz more positive, but uneven p orbitals, which aren't counted, often outweigh it."]}, "run_times": {"this_property": ["r²SCAN+U single point with electric field gradients (32 atoms, 5×5×5 k-mesh, spin-polarised): 73 s on 16 vCPUs (Intel Xeon).", "r²SCAN+U single point (32 atoms, 5×5×5 k-mesh, spin-polarised): 35 s on 16 vCPUs (AMD EPYC).", "Together these used 29 vCPU-minutes."]}}